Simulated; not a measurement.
{"formula": "PdGaF5", "space_group": "Immm", "property": "orbital make-up of the electronic states", "method": {"name": "r²SCAN, with Löwdin's projections of the states", "program": "our DFT code", "known_error": "In our tests on 61 crystals, our DFT code and VASP agreed within 0.05 eV on a centre and 1 point on a share nine times in ten, but another choice of orbitals often changes a share by 10 to 60% of itself, and typically moves a centre by 0.1 eV, or by 0.3 for an early metal's d and 0.7 for a metal's p."}, "notes": ["Our DFT code projects the states on free atoms' orbitals, made orthogonal by Löwdin's method, and our own script averages over energy, so counts and shares are approximate.", "A shell's centre is the mean energy of the middle 80% of its filled states, over all its element's atoms, and its marks are the means around their 10% and 90% points. Its count includes its share of the bonds, so a formally empty shell has one too.", "What a shell has below the lowest energy that is counted, as in the 2s bands of N, O and F, is left out, so its count can be short.", "Energies are from the valence-band top, and states are counted down to −12 eV, or −17 for Ga 4s. A shell may have gaps between its marks, so its centre is a mean and needn't be a level. Weight in a distant band can pull a mark far out, and the centre too.", "The shares of the highest filled and the lowest empty state are means over any states that are degenerate with them. Those within 0.3 eV can differ, since a flatter band nearby can outweigh that state.", "The rest of the states lies in shells that aren't named, such as most elements' outer s, or in no orbital, as between the atoms. Most metals' empty p shells aren't projected on, so their neighbours' counts and shares take in part of that weight.", "The remaining notes are on the crystal's structure and ground state.", "r²SCAN can choose the wrong magnetic order, or give one to a crystal that really has none."], "caution": "The crystal's structure or ground state is in some doubt; see the notes after the results.", "values": {"filled_shells": {"Pd 4d": {"electrons_per_atom": 8.2, "centre_eV": -1.72, "lower_mark_eV": -4.9, "upper_mark_eV": -0.5}, "Ga 4s": {"electrons_per_atom": 0.4, "centre_eV": -7.51, "lower_mark_eV": -8.1, "upper_mark_eV": -4.9}, "Ga 4p": {"electrons_per_atom": 0.5, "centre_eV": -5.19, "lower_mark_eV": -6.7, "upper_mark_eV": -2.8}, "F 2p": {"electrons_per_atom": 5.6, "centre_eV": -3.7, "lower_mark_eV": -6.0, "upper_mark_eV": -1.9}}, "shares_within_0.3_eV_of_the_valence_band_top_percent": {"Pd 4d": 56, "F 2p": 39, "the rest": 5}, "shares_within_0.3_eV_of_the_conduction_band_bottom_percent": {"Pd 4d": 80, "F 2p": 17, "the rest": 3}, "shares_of_the_highest_filled_state_percent": {"Pd 4d": 54, "F 2p": 42, "the rest": 4}, "shares_of_the_lowest_empty_state_percent": {"Pd 4d": 81, "F 2p": 14, "Ga 4s": 1, "the rest": 3}}, "structure": {"cell": {"a": 3.723, "b": 6.388, "c": 7.919}, "sites": [["Pd", "2a", 0, 0, 0], ["Ga", "2c", 0.5, 0.5, 0], ["F", "2d", 0.5, 0, 0.5], ["F", "4h", 0, 0.3008, 0.5], ["F", "4i", 0, 0, 0.2663]], "relaxed_in": "r²SCAN", "starting_structure": "a calculated one from the Alexandria database"}, "ground_state": {"method": "r²SCAN", "program": "our DFT code", "energy_above_hull_meV_per_atom": 54, "magnetic_order": "antiferromagnetic"}, "notes_on_the_results": {"notes": ["The remaining notes are on the crystal's structure and ground state.", "Without a U, the gap in r²SCAN of a compound with moments on an open d shell can be several times too narrow."]}, "run_times": {"this_property": ["Our DFT code, r²SCAN single point with density of states (14 atoms, 100 k-points, 1,089-point k-mesh for the density of states, spin-polarised): 27 s on 16 vCPUs (AMD EPYC)."]}}